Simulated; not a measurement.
{"series": "the step Si–H–Si → Si–Si + H on a nearby anion, in a cell of charge +1, at the O vacancy of amorphous SiO₂ in a stack of orthorhombic Hf₀.₅Zr₀.₅O₂(100) on amorphous SiO₂, by its depth at interface 1, orthorhombic Hf₀.₅Zr₀.₅O₂(100) under amorphous SiO₂", "what_changes": "its depth, and with it the local bonds and strain, which differ from site to site", "about": "These values are gathered from the members' own records, and the series may have further members that aren't given here. A pair of members is compared in the methods that have both. The methods disagree on it if two put it in opposite orders, each by more than any stated margin, and it's otherwise too close to tell if one is within that margin. Signs are counted likewise. A percentage is null where the mean size is within the margin. Agreement between methods doesn't show that they're right.", "quantities": [{"quantity": "the barrier from the start, in eV", "methods_and_checks": ["Plane-wave PAW DFT, with waves that fade out about a cutoff of 510 eV and end at 561, the one k-point (¼, ¼, ¼) and 0.01 eV of Gaussian smearing. A learned potential proposed each route, and r²SCAN and HSE06 each relaxed its ends and its elastic band, unless a member's note says otherwise. The other hybrids are single points on HSE06's path, and the other functionals on r²SCAN's. Each member has its own lowest route, so the partner atoms can differ, as well as what the series changes. A route has a start and an end. Each is this route's own local minimum, with the reactants or the products side by side, and their lowest form can lie well under it. Against 10 measured activation energies of H₂'s reaction with dangling bonds and of the H's loss, with zero-point terms, HSE06 was 0.35 eV off on average (16% of their size). That missed our marks, but beat predicting no change between like cases. The others' mean misses were: HISS 0.36 eV (17%), r²SCAN 0.39 eV (18%). At the Si and Ge of a channel, its barriers counted from H₂ in the gas were on average 0.33 eV too low (21%), and its energies to free an H atom 0.48 eV too high (18%). Some of the measured barriers count from H₂ dissolved in the oxide, which could move that first error by 0.1 eV (6%) either way. Those are all in Si, SiGe, SiC or SiO₂, and no other material's, passivant's or step's energy was checked."], "members": [{"member": "at a depth of 1.8 Å (O254, which was bonded to four O)", "HSE06": 1.67, "HISS": 1.93, "r²SCAN": 1.54}, {"member": "at a depth of 5.0 Å (O149, which was bonded to four O)", "note": "The two paths differ in whether O211–H262 changes, so some of the functionals' spread may come from that. HSE06's end relaxed to another structure than r²SCAN's, with an atom over 0.7 Å away, so their reaction energies and the barriers from there can't be compared.", "HSE06": 1.49, "HISS": 1.69, "r²SCAN": 1.54}], "agreement": {"margin": 0.05, "all methods": {"on_each_member's_sign": {"agree": 2, "disagree": 0}, "on_each_pair's_order": {"agree": 0, "disagree": 0, "too_close_to_tell": 1}}, "HISS against HSE06": {"on_each_member's_sign": {"agree": 2, "disagree": 0}, "on_each_pair's_order": {"agree": 1, "disagree": 0}, "mean_difference": 0.23, "mean_absolute_difference_as_percent_of_the_mean_size": 14.6, "mean_absolute_difference_in_changes_between_members_as_percent_of_their_mean_size": 33.3}, "r²SCAN against HSE06": {"on_each_member's_sign": {"agree": 2, "disagree": 0}, "on_each_pair's_order": {"agree": 0, "disagree": 0, "too_close_to_tell": 1}, "mean_difference": -0.04, "mean_absolute_difference_as_percent_of_the_mean_size": 5.7, "mean_absolute_difference_in_changes_between_members_as_percent_of_their_mean_size": 100.0}}}, {"quantity": "the reverse barrier, in eV", "methods_and_checks": ["Plane-wave PAW DFT, with waves that fade out about a cutoff of 510 eV and end at 561, the one k-point (¼, ¼, ¼) and 0.01 eV of Gaussian smearing. A learned potential proposed each route, and r²SCAN and HSE06 each relaxed its ends and its elastic band, unless a member's note says otherwise. The other hybrids are single points on HSE06's path, and the other functionals on r²SCAN's. Each member has its own lowest route, so the partner atoms can differ, as well as what the series changes. A route has a start and an end. Each is this route's own local minimum, with the reactants or the products side by side, and their lowest form can lie well under it. Against 10 measured activation energies of H₂'s reaction with dangling bonds and of the H's loss, with zero-point terms, HSE06 was 0.35 eV off on average (16% of their size). That missed our marks, but beat predicting no change between like cases. The others' mean misses were: HISS 0.36 eV (17%), r²SCAN 0.39 eV (18%). At the Si and Ge of a channel, its barriers counted from H₂ in the gas were on average 0.33 eV too low (21%), and its energies to free an H atom 0.48 eV too high (18%). Some of the measured barriers count from H₂ dissolved in the oxide, which could move that first error by 0.1 eV (6%) either way. Those are all in Si, SiGe, SiC or SiO₂, and no other material's, passivant's or step's energy was checked."], "members": [{"member": "at a depth of 1.8 Å (O254, which was bonded to four O)", "HSE06": 3.54, "HISS": 3.82, "r²SCAN": 3.32}, {"member": "at a depth of 5.0 Å (O149, which was bonded to four O)", "note": "The two functionals' paths differ, so only the values on HSE06's are given here. The two paths differ in whether O211–H262 changes, so some of the functionals' spread may come from that. HSE06's end relaxed to another structure than r²SCAN's, with an atom over 0.7 Å away, so their reaction energies and the barriers from there can't be compared.", "HSE06": 0.56, "HISS": 0.62}], "agreement": {"margin": 0.05, "all methods": {"on_each_member's_sign": {"agree": 2, "disagree": 0}, "on_each_pair's_order": {"agree": 1, "disagree": 0}}, "HISS against HSE06": {"on_each_member's_sign": {"agree": 2, "disagree": 0}, "on_each_pair's_order": {"agree": 1, "disagree": 0}, "mean_difference": 0.17, "mean_absolute_difference_as_percent_of_the_mean_size": 8.3, "mean_absolute_difference_in_changes_between_members_as_percent_of_their_mean_size": 7.4}}}, {"quantity": "the reaction energy, in eV", "methods_and_checks": ["Plane-wave PAW DFT, with waves that fade out about a cutoff of 510 eV and end at 561, the one k-point (¼, ¼, ¼) and 0.01 eV of Gaussian smearing. A learned potential proposed each route, and r²SCAN and HSE06 each relaxed its ends and its elastic band, unless a member's note says otherwise. The other hybrids are single points on HSE06's path, and the other functionals on r²SCAN's. Each member has its own lowest route, so the partner atoms can differ, as well as what the series changes. A route has a start and an end. Each is this route's own local minimum, with the reactants or the products side by side, and their lowest form can lie well under it. Against 10 measured activation energies of H₂'s reaction with dangling bonds and of the H's loss, with zero-point terms, HSE06 was 0.35 eV off on average (16% of their size). That missed our marks, but beat predicting no change between like cases. The others' mean misses were: HISS 0.36 eV (17%), r²SCAN 0.39 eV (18%). At the Si and Ge of a channel, its barriers counted from H₂ in the gas were on average 0.33 eV too low (21%), and its energies to free an H atom 0.48 eV too high (18%). Some of the measured barriers count from H₂ dissolved in the oxide, which could move that first error by 0.1 eV (6%) either way. Those are all in Si, SiGe, SiC or SiO₂, and no other material's, passivant's or step's energy was checked."], "members": [{"member": "at a depth of 1.8 Å (O254, which was bonded to four O)", "HSE06": -1.87, "HISS": -1.89, "r²SCAN": -1.77}, {"member": "at a depth of 5.0 Å (O149, which was bonded to four O)", "note": "The two functionals' paths differ, so only the values on HSE06's are given here. The two paths differ in whether O211–H262 changes, so some of the functionals' spread may come from that. HSE06's end relaxed to another structure than r²SCAN's, with an atom over 0.7 Å away, so their reaction energies and the barriers from there can't be compared.", "HSE06": 0.93, "HISS": 1.07}], "agreement": {"margin": 0.05, "all methods": {"on_each_member's_sign": {"agree": 2, "disagree": 0}, "on_each_pair's_order": {"agree": 1, "disagree": 0}}, "HISS against HSE06": {"on_each_member's_sign": {"agree": 2, "disagree": 0}, "on_each_pair's_order": {"agree": 1, "disagree": 0}, "mean_difference": 0.06, "mean_absolute_difference_as_percent_of_the_mean_size": 5.7, "mean_absolute_difference_in_changes_between_members_as_percent_of_their_mean_size": 5.7}}}]}